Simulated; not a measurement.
{"material": "P2₁/c La₂Si₂O₇(011) on monolayer WS₂", "what": "A dielectric film's permittivity, and the inverse capacitance of its ideal interface, calculated in r²SCAN+rVV10", "check_against_measurements": "The interface capacitance from this method failed its check against measurements, so it is only an ideal, abrupt interface's and shouldn't be taken for a real device's. On six measured capacitors it did worse than guessing, being about 60 m²/F too low for two of amorphous Al₂O₃, for which sapphire stood in, and from 7 too low to 9 too high for the others. The permittivities were far better than guessing, but also missed the bars that were set beforehand: the static one through a few crystals with soft modes, and the electronic one narrowly.", "cell": {"method": "Both lattices are from r²SCAN+rVV10 in VASP, and the channel is strained to fit the film. This is the pair's smallest fit, whose faces needn't be those that would grow. The learned potential PET-MAD, with D3's dispersion, relaxed 32 placings and chose the endings and how the two lie, on a thicker channel that was then cut to one layer. r²SCAN+rVV10 in our DFT code then relaxed the stack to 0.01 eV/Å, within any symmetry that it nearly had, and with the channel's furthest plane of atoms held where that potential left it. The DFT runs have no spin. It wasn't searched for unstable modes, and nothing tests whether the two would react.", "film": {"bulk_lattice_lengths_A": [5.424, 8.746, 14.177], "atoms": 132, "thickness_between_outer_atoms_A": 20.9, "plane_at_the_interface_before_relaxing": "2 La"}, "channel": {"bulk_lattice_lengths_A": [3.167, 3.167, 12.419], "atoms": 30, "thickness_between_outer_atoms_A": 3.2, "plane_at_the_interface_before_relaxing": "10 S", "strain_in_the_plane": "−0.2% and −1.2%"}, "shortest_distance_across": "3.02 Å, from the channel's S to the film's O"}, "warnings": ["The film meets the channel with a bare cut of its crystal, whose atoms lack neighbours. A real, passivated face may lie further off, and each Å of vacuum adds 11.3 m²/F."], "definitions": "The permittivity is along the film's normal. For a film of thickness t, 1/C per area is t/(ε ε₀) plus this one interface's inverse capacitance, and a capacitor's other interface adds its own. t counts from where the film would begin if all its atoms had the density of its middle, and each Å by which that plane is moved into the film adds 11.29/ε m²/F. A negative value only means that the film acts thinner than t. The added oxide thickness is the same quantity in Å of SiO₂. The channel's quantum capacitance is left out, and is a further term in series, which can be far larger. Here t counts from 2.14 Å above the channel's highest atom. Our DFT code's own output counts t from the input's dielectric_boundary, midway between the two sides, so it prints another value.", "with_relaxed_ions": {"method": "r²SCAN+rVV10, on 6×3 k-points with 0.026 eV of Fermi–Dirac smearing. A charged sheet over the film draws in 3×10¹² electrons per cm², and the values come from a straight line through the potential's change in the film. The ions relax in its field, at 0 K, with the film free along its normal and in shear but clamped in its plane. In a first attempt the gate moved an atom by 0.44 Å, so the stack was relaxed more tightly beforehand. That moved atoms up to 0.12 Å from the structure below, and for these values t counts from 2.14 Å above the highest atom under the film.", "program": "Our DFT code (PAW, 500 eV)", "known_error": "The permittivity was a median of 4% from measurements at room temperature, on 39 crystals, but four of the five measured above 30 came out 18 to 110% too high. The inverse capacitance failed its check, and in trials on about 40 stacks a thicker film, a tighter relaxation or an electrode's finer k-mesh moved it by up to 0.8 m²/F, but for one that then fell into another structure.", "warnings": ["Some of these results are doubtful; see the notes after them."], "why_null": "The gate moved an atom by 0.46 Å, which is no longer a linear response. The atoms fell into another structure under the gate.", "errors_from_the_lines_bend_and_any_leak_alone": {"permittivity": 0.9, "inverse_capacitance_m2_per_F": 1.0}, "static_permittivity": null, "inverse_interface_capacitance_m2_per_F": null, "added_oxide_thickness_A": null, "notes_on_the_results": {"warnings": ["The gate stack's results may be far off because the ions fell into a different structure. Prepare the slab with .relax(escape_saddle=True).", "The gate stack's results may be inaccurate because the permittivity varies by 8.4% near the middle of the film. Use a thicker film of one material.", "The structure below isn't a minimum, as a tighter relaxation moved atoms by up to 0.12 Å. The frozen values are from before that and the relaxed ones from after, so they differ by more than the ions' response."]}}, "with_frozen_ions": {"method": "r²SCAN+rVV10, on 6×3 k-points with 0.026 eV of Fermi–Dirac smearing. A charged sheet over the film draws in 3×10¹² electrons per cm², and the values come from a straight line through the potential's change in the film. The ions are frozen.", "program": "Our DFT code (PAW, 500 eV)", "known_error": "The permittivity was 5% too high on average, against 36 measured crystals. This inverse capacitance wasn't compared with measurements. A k-mesh twice as fine moved it by up to 0.3 m²/F on ten electrodes. VASP repeated it within 0.5 on five of the six stacks that had a value in both codes.", "warnings": ["Some of these results are doubtful; see the notes after them."], "why_null": "The inverse capacitance's own estimated error is 1.4 m²/F.", "errors_from_the_lines_bend_and_any_leak_alone": {"permittivity": 0.1, "inverse_capacitance_m2_per_F": 1.0}, "electronic_permittivity": 3.26, "inverse_interface_capacitance_m2_per_F": null, "added_oxide_thickness_A": null, "notes_on_the_results": {"warnings": ["The gate stack's results may be inaccurate because the permittivity varies by 3.3% near the middle of the film. Use a thicker film of one material.", "The structure below isn't a minimum, as a tighter relaxation moved atoms by up to 0.12 Å. The frozen values are from before that and the relaxed ones from after, so they differ by more than the ions' response."]}}, "bulk_crystal": {"method": "The dielectric response of the film's bulk crystal in r²SCAN+rVV10, along the film's normal, at 0 K and in a fixed cell", "program": "our DFT code", "known_error": "Against measurements, the electronic value was 5% too high on average (41 crystals). The static one was a median of 5% off (43), but up to 60% too high where a mode is soft, and over three times too high in rutile.", "warnings": ["Some of these results are doubtful; see the notes after them."], "pressure_at_this_lattice_GPa": -0.1, "static_permittivity": 11.3, "electronic_permittivity": 3.26, "notes_on_the_results": {"warnings": ["The static dielectric tensor may be off by 0.1% because a polar mode is soft. Rerun with .accuracy('high') and without any SCF tolerance, then compare the two tensors."]}}, "structure": {"about": "As relaxed above. The first 132 atoms are the film's.", "cell_in_the_plane_A": [[5.424, 0.0], [-0.094, 15.782]], "symbols": "La La O O O O O La O Si O O Si O Si Si O O O La O O O O La O O O Si Si O Si O O Si O La O O O O O La La La La O O O O O La O Si O O Si O Si Si O O O La O O O O La O O O Si Si O Si O O Si O La O O O O O La La La La O O O O O La O Si O O Si O Si Si O O O La O O O O La O O O Si Si O Si O O Si O La O O O O O La La S W S S W S S W S S W S S W S S W S S W S S W S S W S S W S", "positions_A": "4.10 8.91 32.84; 4.13 2.86 32.69; 2.51 10.56 32.68; -0.14 10.87 32.46; 1.12 2.61 32.62; 3.86 0.85 32.04; 0.46 7.66 32.35; 3.79 12.74 31.66; 2.72 4.41 31.57; 1.27 10.76 31.64; 2.95 7.67 31.33; -0.07 4.52 31.47; 1.30 3.65 31.39; 5.14 14.60 30.96; 1.35 7.90 31.01; 3.90 15.64 30.78; 1.61 12.12 30.85; 2.64 14.62 30.64; 1.14 9.49 30.62; 4.02 5.82 30.02; 1.30 2.98 29.88; 0.87 6.99 29.77; 4.42 12.24 29.61; 4.12 0.78 29.43; 1.12 13.67 29.06; 3.78 9.97 28.48; 2.54 4.86 28.38; 3.69 7.31 28.15; 1.33 3.77 28.45; 3.98 11.57 28.22; -0.03 4.62 28.16; 4.01 0.29 27.90; -0.30 15.01 27.53; 2.63 12.24 27.59; 3.84 8.74 27.43; 2.54 15.27 27.53; 1.22 6.82 27.41; -0.24 11.90 27.19; 1.67 2.79 27.22; 4.26 1.52 26.89; 5.20 8.72 26.53; 2.57 8.80 26.39; 3.87 3.81 26.28; 1.17 0.88 26.08; 3.87 13.64 25.82; 1.16 10.72 25.61; 2.47 5.71 25.47; -0.11 5.85 25.32; 0.80 13.03 24.95; 3.41 11.63 24.81; -0.12 2.65 24.70; 3.84 7.71 24.47; 2.39 15.10 24.38; 1.23 5.80 24.39; 2.48 2.40 24.40; -0.20 15.31 24.29; 1.04 14.28 23.97; 5.12 9.88 23.76; 1.11 2.96 23.70; 3.76 10.73 23.51; 1.45 7.18 23.61; 2.52 9.68 23.43; 1.23 4.55 23.36; 3.92 1.00 22.89; 1.06 13.81 22.41; 0.77 2.11 22.38; 4.27 7.58 22.24; 3.88 11.65 22.18; 1.11 8.70 21.72; 3.80 5.15 21.24; 2.52 0.00 21.17; 3.58 2.51 21.02; 1.18 14.74 21.08; 3.93 6.74 20.91; -0.18 15.60 20.84; 3.90 11.19 20.62; 5.14 10.16 20.29; 2.56 7.30 20.22; 3.81 3.89 20.22; 2.54 10.38 20.20; 1.20 1.98 20.14; 5.16 7.06 19.91; 1.52 13.85 19.78; 4.14 12.44 19.64; 5.15 3.84 19.29; 2.56 3.97 19.15; 3.79 14.75 19.00; 1.07 11.83 18.76; 3.87 8.81 18.52; 1.16 5.88 18.34; 2.47 0.88 18.22; -0.16 0.95 18.08; 0.75 8.14 17.66; 3.36 6.85 17.46; -0.28 13.58 17.38; 3.82 2.87 17.20; 2.40 10.17 17.06; 1.20 0.95 17.18; 2.26 13.20 16.97; -0.18 10.46 17.04; 1.02 9.39 16.67; 5.07 5.06 16.47; 0.93 13.91 16.35; 3.70 5.92 16.20; 1.34 2.38 16.47; 2.50 4.82 16.24; 1.17 15.51 16.12; 3.82 11.82 15.54; 0.92 8.91 15.12; 0.45 13.28 14.94; 4.16 2.69 14.86; 3.72 6.76 14.80; 1.04 3.87 14.60; 4.16 0.32 13.66; 2.30 10.89 13.97; 3.21 13.50 13.89; 1.04 9.87 13.80; 3.72 1.93 13.52; -0.21 10.89 13.64; 3.78 6.10 13.29; 5.18 5.27 13.25; 2.11 2.01 13.27; 3.63 14.69 12.92; 2.40 5.27 13.08; 1.15 12.72 12.91; 4.62 2.38 12.25; 1.21 8.95 12.49; 3.95 7.16 12.08; -0.46 14.37 12.04; 2.34 14.92 11.96; 0.99 6.87 12.00; 0.73 0.73 11.96; 0.21 11.79 6.07; 1.13 10.22 7.65; 0.22 11.80 9.22; 0.23 8.66 6.06; 1.14 7.07 7.60; 0.23 8.63 9.20; 2.93 10.22 6.07; 3.84 8.64 7.64; 2.94 10.21 9.23; 0.25 5.49 6.02; 1.17 3.90 7.57; 0.24 5.46 9.15; 2.95 7.08 6.04; 3.85 5.48 7.60; 2.95 7.04 9.18; 0.27 2.32 6.00; 1.19 0.75 7.57; 0.27 2.33 9.13; 2.97 3.91 6.00; 3.88 2.33 7.58; 2.97 3.90 9.17; 0.20 14.93 6.03; 1.12 13.37 7.63; 0.20 14.97 9.15; 3.00 0.73 6.01; 3.81 14.95 7.61; 2.99 0.77 9.16; 2.92 13.35 6.06; 3.83 11.79 7.65; 2.92 13.38 9.21"}, "run_times": ["structure search with the learned potential PET-MAD and D3 (192 atoms): 442 s on 16 vCPUs (AMD EPYC).", "r²SCAN+rVV10 relaxation of the stack in our DFT code (162 atoms): 1,536 s on 32 vCPUs (AMD EPYC).", "r²SCAN+rVV10 gating of the stack with frozen ions in our DFT code (162 atoms): 691 s on 32 vCPUs (AMD EPYC).", "r²SCAN+rVV10 gating of the stack with relaxed ions in our DFT code, 2 runs (162 atoms): 4,778 to 4,887 s each on 60 vCPUs (Intel Xeon).", "r²SCAN+rVV10 dielectric response of the bulk crystal in our DFT code (44 atoms): 197 s on 32 vCPUs (AMD EPYC)."]}